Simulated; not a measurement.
{"series": "Cu at the interfaces of Al (fcc)", "what_changes": "the other material or the faces that meet", "about": "These values are gathered from the members' own records, and the series may have further members that aren't given here. A pair of members is compared in the methods that have both. The methods disagree on it if two put it in opposite orders, each by more than any stated margin, and it's otherwise too close to tell if one is within that margin. Signs are counted likewise. A percentage is null where the mean size is within the margin. Agreement between methods doesn't show that they're right.", "quantities": [{"quantity": "segregation energy, in eV: the guest's lowest form at the interface less its lowest in the bulk, so negative where it's bound", "methods_and_checks": ["r²SCAN relaxations, from a learned potential's search, with the other methods as single points on those structures, scaled to their own lattices. They're at 0 K, with one guest in a small periodic cell. In our tests on 6 cases at interfaces, twice the area moved the lowest segregation energy by 0.04 eV on average (8% of the mean size, and at most 0.11 eV), and the change in the work of separation by 0.07 eV on average (8% of the mean size, and at most 0.18 eV). Harder searches on other potentials found a form over 0.05 eV lower, in the bulk or at the interface, in none of 20 random cases, and on the faces in 4 of 20. None of those tests had a compound wire or SiO2. Too few measurements could be compared to pass or fail our segregation energies at interfaces. Against the only one, a loosely measured enthalpy at Al's interface with Al₂O₃, r²SCAN bound the guest too weakly, by 57% of the measured size."], "members": [{"member": "coincidence interface of Al(111) with Al2-terminated α-Al2O3(0001)", "r²SCAN": -0.09, "PBEsol": -0.1, "RPBE": -0.08}, {"member": "coincidence interface of Al(111) with Ti-terminated TiN(111)", "r²SCAN": -0.18, "PBEsol": -0.16, "RPBE": -0.13}], "agreement": {"margin": 0.05, "all methods": {"on_each_member's_sign": {"agree": 2, "disagree": 0}, "on_each_pair's_order": {"agree": 0, "disagree": 0, "too_close_to_tell": 1}}, "PBEsol against r²SCAN": {"on_each_member's_sign": {"agree": 2, "disagree": 0}, "on_each_pair's_order": {"agree": 1, "disagree": 0}, "mean_difference": 0.005, "mean_absolute_difference_as_percent_of_the_mean_size": 11.1, "mean_absolute_difference_in_changes_between_members_as_percent_of_their_mean_size": 33.3}, "RPBE against r²SCAN": {"on_each_member's_sign": {"agree": 2, "disagree": 0}, "on_each_pair's_order": {"agree": 0, "disagree": 0, "too_close_to_tell": 1}, "mean_difference": 0.03, "mean_absolute_difference_as_percent_of_the_mean_size": 22.2, "mean_absolute_difference_in_changes_between_members_as_percent_of_their_mean_size": 44.4}}}, {"quantity": "change in the ideal work of separation, in eV for each guest, when the interface is parted into two free faces, with the guest on the face of the wire", "methods_and_checks": ["r²SCAN relaxations, from a learned potential's search, with the other methods as single points on those structures, scaled to their own lattices. They're at 0 K, with one guest in a small periodic cell. In our tests on 6 cases at interfaces, twice the area moved the lowest segregation energy by 0.04 eV on average (8% of the mean size, and at most 0.11 eV), and the change in the work of separation by 0.07 eV on average (8% of the mean size, and at most 0.18 eV). Harder searches on other potentials found a form over 0.05 eV lower, in the bulk or at the interface, in none of 20 random cases, and on the faces in 4 of 20. None of those tests had a compound wire or SiO2. This sort missed its lab check, of the sign of a guest's effect on adhesion. With the guest in the lowest form that counted on either face, r²SCAN (in some cases r²SCAN+rVV10) had the right sign in 12 of 13 cases where it lowers a measured adhesion, and in 6 of 11 where it raises one (3 of 11 before we found values on oxides' faces unsound, and stopped counting them). With the guest kept on the wire's face those were 9 of 13 and 9 of 11. Most of the measurements are loose, and a bare face can be far more reactive than a real one."], "members": [{"member": "coincidence interface of Al(111) with Al2-terminated α-Al2O3(0001)", "note": "Relaxed again without the guest, the host of the form on the Al2O3 ends in another form, 1.22 eV below the clean parted cell in r²SCAN. The guest's energies there count from that host. If it takes that form only once the guest has gone, they're too high by as much. The clean Al parts more easily within itself, so this isn't where the joint would break, and its own atoms may also gain by staying on the other face. So its faces are metastable, and the value of a guest that disturbs them is unsure by up to about 2.2 eV.", "r²SCAN": 0.1, "PBEsol": 0.1, "RPBE": 0.08}, {"member": "coincidence interface of Al(111) with Ti-terminated TiN(111)", "note": "Relaxed again without the guest, the host of the form on the Al ends in another form, 1.63 eV below the clean parted cell in r²SCAN. The guest's energies there count from that host. If it takes that form only once the guest has gone, they're too high by as much. A form on the faces that relaxed about 0.3 eV lower isn't counted, since in it the host slid or rebuilt. In r²SCAN, PBEsol and RPBE, on the faces, the cell without the guest is magnetic, and the guest can change its moments. The clean Al parts more easily within itself, so this isn't where the joint would break, and its own atoms may also gain by staying on the other face. So its faces are metastable, and the value of a guest that disturbs them is unsure by up to about 1.6 eV.", "r²SCAN": 0.13, "PBEsol": 0.11, "RPBE": 0.08}], "agreement": {"margin": 0.05, "all methods": {"on_each_member's_sign": {"agree": 2, "disagree": 0}, "on_each_pair's_order": {"agree": 0, "disagree": 0, "too_close_to_tell": 1}}, "PBEsol against r²SCAN": {"on_each_member's_sign": {"agree": 2, "disagree": 0}, "on_each_pair's_order": {"agree": 0, "disagree": 0, "too_close_to_tell": 1}, "mean_difference": -0.01, "mean_absolute_difference_as_percent_of_the_mean_size": 8.7, "mean_absolute_difference_in_changes_between_members_as_percent_of_their_mean_size": null}, "RPBE against r²SCAN": {"on_each_member's_sign": {"agree": 2, "disagree": 0}, "on_each_pair's_order": {"agree": 0, "disagree": 0, "too_close_to_tell": 1}, "mean_difference": -0.035, "mean_absolute_difference_as_percent_of_the_mean_size": 30.4, "mean_absolute_difference_in_changes_between_members_as_percent_of_their_mean_size": null}}}, {"quantity": "change in the ideal work of separation, in eV for each guest, when the interface is parted into two free faces, with the guest on the face of the other material", "methods_and_checks": ["r²SCAN relaxations, from a learned potential's search, with the other methods as single points on those structures, scaled to their own lattices. They're at 0 K, with one guest in a small periodic cell. In our tests on 6 cases at interfaces, twice the area moved the lowest segregation energy by 0.04 eV on average (8% of the mean size, and at most 0.11 eV), and the change in the work of separation by 0.07 eV on average (8% of the mean size, and at most 0.18 eV). Harder searches on other potentials found a form over 0.05 eV lower, in the bulk or at the interface, in none of 20 random cases, and on the faces in 4 of 20. None of those tests had a compound wire or SiO2. This sort missed its lab check, of the sign of a guest's effect on adhesion. With the guest in the lowest form that counted on either face, r²SCAN (in some cases r²SCAN+rVV10) had the right sign in 12 of 13 cases where it lowers a measured adhesion, and in 6 of 11 where it raises one (3 of 11 before we found values on oxides' faces unsound, and stopped counting them). With the guest kept on the wire's face those were 9 of 13 and 9 of 11. Most of the measurements are loose, and a bare face can be far more reactive than a real one."], "members": [{"member": "coincidence interface of Al(111) with Al2-terminated α-Al2O3(0001)", "note": "Relaxed again without the guest, the host of the form on the Al2O3 ends in another form, 1.22 eV below the clean parted cell in r²SCAN. The guest's energies there count from that host. If it takes that form only once the guest has gone, they're too high by as much. The clean Al parts more easily within itself, so this isn't where the joint would break, and its own atoms may also gain by staying on the other face. So its faces are metastable, and the value of a guest that disturbs them is unsure by up to about 2.2 eV.", "r²SCAN": 0.52, "PBEsol": 0.52, "RPBE": 0.33}, {"member": "coincidence interface of Al(111) with Ti-terminated TiN(111)", "note": "Relaxed again without the guest, the host of the form on the Al ends in another form, 1.63 eV below the clean parted cell in r²SCAN. The guest's energies there count from that host. If it takes that form only once the guest has gone, they're too high by as much. A form on the faces that relaxed about 0.3 eV lower isn't counted, since in it the host slid or rebuilt. In r²SCAN, PBEsol and RPBE, on the faces, the cell without the guest is magnetic, and the guest can change its moments. The clean Al parts more easily within itself, so this isn't where the joint would break, and its own atoms may also gain by staying on the other face. So its faces are metastable, and the value of a guest that disturbs them is unsure by up to about 1.6 eV.", "r²SCAN": 0.56, "PBEsol": 0.49, "RPBE": 0.22}], "agreement": {"margin": 0.05, "all methods": {"on_each_member's_sign": {"agree": 2, "disagree": 0}, "on_each_pair's_order": {"agree": 0, "disagree": 0, "too_close_to_tell": 1}}, "PBEsol against r²SCAN": {"on_each_member's_sign": {"agree": 2, "disagree": 0}, "on_each_pair's_order": {"agree": 0, "disagree": 0, "too_close_to_tell": 1}, "mean_difference": -0.035, "mean_absolute_difference_as_percent_of_the_mean_size": 6.5, "mean_absolute_difference_in_changes_between_members_as_percent_of_their_mean_size": null}, "RPBE against r²SCAN": {"on_each_member's_sign": {"agree": 2, "disagree": 0}, "on_each_pair's_order": {"agree": 0, "disagree": 0, "too_close_to_tell": 1}, "mean_difference": -0.265, "mean_absolute_difference_as_percent_of_the_mean_size": 49.1, "mean_absolute_difference_in_changes_between_members_as_percent_of_their_mean_size": null}}}]}